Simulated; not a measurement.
{"material": "amorphous Hf₀.₉Be₀.₁O₁.₉ on monolayer MoSe₂", "family": "amorphous insulators on monolayer channels", "design": {"channel": "MoSe2", "host": "Hf", "guest": "Be", "share": 0.1, "nitrogen": 0}, "what": "one periodic stack of amorphous Hf₀.₉Be₀.₁O₁.₉ and monolayer MoSe₂, with two interfaces", "formula": "Be4Hf37Mo12H8O82Se24", "method": "A stack is periodic, with one perfect trigonal prismatic sheet of 12 formula units between the two faces of a film of the insulator. The film was melted and quenched alone by the learned potential PET-MAD, with every mass set to 25 u, and four hydrogens on each face, which extra anions balance (two H₂O in an oxide). Restraints kept it within 21 Å, the anions apart, and each hydrogen on an anion near its face. That potential, with D3's dispersion, laid the sheet on the film and set the stack's height. Then r²SCAN+rVV10 relaxed its atoms for up to about eight steps at Γ, and r²SCAN at one other k-point lined up the sheet and the film's middle by the potentials at their atoms. The insulator's edges are medians over 6 cells of the glass alone, which PET-MAD quenched and r²SCAN relaxed. They are from PBE0 with 1/ε∞ of exact exchange, in one snapshot of PET-MAD's zero-point and 300 K vibrations. The sheet is cut from the 2H crystal, as r²SCAN+rVV10 relaxes that. Its edges are the free sheet's in HSE06, each moved as spin–orbit coupling moves r²SCAN's. The code is our DFT code, but for the crystal, the spin–orbit shifts and the glass's ε∞, which are VASP's.", "check_against_measurements": {"summary": "This method failed its check, against 20 barriers for holes by photoemission on MoS₂ and WS₂ of one or more layers. A change of insulator was 1.31 eV off (root mean square), where 0.5 was allowed and predicting no change gives 1.28. The values were 1.0 eV off, and the worst, one each of TiO₂ and ZnO, 2.5 eV. Three changes of channel on silica were 0.95 eV off, against 0.57. Six conduction edges by internal photoemission were from 0.4 eV too low to 1.4 eV too high. These figures are from before hydrogen was tethered to the anions in the melt. The channel's gap, which the barrier for electrons subtracts, is unchecked, as are the density, the permittivity and the bonds.", "properties": {}}, "caveats": ["The barriers rest on the dipoles of the film's faces, which the potential and the assumed amount of hydrogen set, and the standard errors leave that out. The potential feels no long-range field, and nothing keeps a film unpolarised. So a stack's barriers are for the film's middle, between faces whose own can differ by 2 eV. An insulator that is grown on a sheet may meet it quite differently, and its screening of the sheet's gap isn't included.", "A stack has a gap if r²SCAN gives it over 0.3 eV at its one k-point. The others are averaged in, and the mean is unsound if they are the majority.", "By our own rule, a cell is partly crystallised if its cations' strongest Bragg peak is over half a perfect crystal's. Glassy ones have 0.15 to 0.4 of it, and some lie between.", "The hybrid's gaps of these glasses can miss those of real films by about 2 eV either way. Silica's is 9.9 eV against a measured 8.9 (Afanas'ev and Stesmans, 2000).", "The quick quench leaves defects in some films, such as molecules of water, or silicon with under four anions."], "this_stack": {"electron_barrier_ev": 2.303, "hole_barrier_ev": 1.989, "r2scan_gap_at_one_k_point_ev": 2.006}, "mean_of_all_stacks": {"electron_barrier_ev": 1.829, "hole_barrier_ev": 2.462, "percent_with_a_gap": 100.0}, "partly_crystallised": false, "strongest_bragg_peak_of_the_cations": 0.277, "closest_pair_across_without_hydrogen": {"atoms": "Se–O", "angstrom": 3.15}, "hydrogens_on_no_anion": 0, "oxygens_with_two_or_more_hydrogens": 1, "quench_ps": 14.7, "structure_from_learned_potential": {"lattice_angstrom": [[11.46, 0.0, 0.0], [-5.73, 9.924, 0.0], [0.0, 0.0, 24.389]], "sites_fractional": [["Mo", 0.1879, 0.6809, 0.0611], ["Se", 0.854, 0.3471, 0.994], ["Se", 0.8541, 0.3473, 0.1297], ["Mo", 0.3561, 0.0138, 0.0605], ["Se", 0.0205, 0.6791, 0.9931], ["Se", 0.0216, 0.6818, 0.1288], ["Mo", 0.188, 0.1821, 0.0611], ["Se", 0.8525, 0.8461, 0.9933], ["Se", 0.8558, 0.8475, 0.1292], ["Mo", 0.3548, 0.5142, 0.0624], ["Se", 0.0193, 0.1804, 0.9942], ["Se", 0.0209, 0.1803, 0.1292], ["Mo", 0.5208, 0.8475, 0.062], ["Se", 0.1884, 0.5132, 0.9939], ["Se", 0.1871, 0.5147, 0.1296], ["Mo", 0.5222, 0.347, 0.0627], ["Se", 0.1885, 0.0153, 0.9928], ["Se", 0.1881, 0.0139, 0.1265], ["Mo", 0.6881, 0.6803, 0.0621], ["Se", 0.358, 0.3491, 0.9954], ["Se", 0.3535, 0.3464, 0.13], ["Mo", 0.8535, 0.013, 0.0616], ["Se", 0.5216, 0.6809, 0.9949], ["Se", 0.5215, 0.6811, 0.13], ["Mo", 0.6878, 0.1805, 0.0619], ["Se", 0.3552, 0.8466, 0.9932], ["Se", 0.3535, 0.8475, 0.1291], ["Mo", 0.8544, 0.5136, 0.0618], ["Se", 0.5228, 0.1822, 0.9936], ["Se", 0.5202, 0.1785, 0.1297], ["Mo", 0.0201, 0.8462, 0.0603], ["Se", 0.6873, 0.5132, 0.9943], ["Se", 0.6886, 0.5142, 0.1302], ["Mo", 0.0205, 0.3476, 0.0618], ["Se", 0.6871, 0.0137, 0.9939], ["Se", 0.6879, 0.0137, 0.1297], ["O", 0.585, 0.3052, 0.4696], ["O", 0.8318, 0.7088, 0.4304], ["O", 0.1319, 0.8693, 0.3753], ["Hf", 0.0709, 0.9585, 0.3255], ["O", 0.1435, 0.0905, 0.5477], ["O", 0.1726, 0.7303, 0.4528], ["Hf", 0.441, 0.5414, 0.5229], ["Be", 0.4534, 0.201, 0.4351], ["Hf", 0.9589, 0.0841, 0.5877], ["O", 0.2228, 0.6415, 0.7106], ["O", 0.6682, 0.549, 0.5062], ["Hf", 0.2488, 0.4799, 0.7482], ["O", 0.4872, 0.9247, 0.5589], ["O", 0.2711, 0.1392, 0.4413], ["O", 0.6863, 0.0814, 0.4586], ["Hf", 0.301, 0.2353, 0.598], ["O", 0.0309, 0.1836, 0.7985], ["Hf", 0.853, 0.3369, 0.6159], ["Hf", 0.7878, 0.8628, 0.388], ["Hf", 0.1902, 0.5767, 0.625], ["O", 0.6819, 0.2244, 0.3779], ["O", 0.9158, 0.8971, 0.5719], ["O", 0.4743, 0.8256, 0.4594], ["O", 0.7514, 0.0134, 0.5761], ["Hf", 0.433, 0.2627, 0.7475], ["O", 0.8297, 0.9663, 0.6663], ["O", 0.2217, 0.2892, 0.8873], ["O", 0.9515, 0.9385, 0.7443], ["O", 0.8727, 0.4141, 0.7526], ["O", 0.5669, 0.488, 0.7349], ["Hf", 0.3112, 0.3226, 0.3895], ["O", 0.5133, 0.9464, 0.7687], ["O", 0.3406, 0.8721, 0.6681], ["O", 0.3243, 0.3677, 0.7799], ["O", 0.8869, 0.1881, 0.6421], ["O", 0.6159, 0.2747, 0.7691], ["O", 0.7105, 0.9654, 0.361], ["Hf", 0.5649, 0.0017, 0.384], ["Hf", 0.3138, 0.7607, 0.519], ["O", 0.053, 0.8951, 0.4798], ["O", 0.752, 0.4491, 0.6162], ["O", 0.8702, 0.8138, 0.3198], ["Hf", 0.6426, 0.9288, 0.5111], ["O", 0.4361, 0.0561, 0.4245], ["O", 0.0539, 0.4199, 0.5774], ["Hf", 0.6281, 0.3767, 0.5503], ["Hf", 0.469, 0.0421, 0.6188], ["Hf", 0.8076, 0.7557, 0.5135], ["O", 0.6883, 0.5491, 0.3351], ["O", 0.4455, 0.447, 0.4508], ["Hf", 0.9521, 0.7967, 0.7938], ["O", 0.3288, 0.5208, 0.6682], ["Be", 0.5623, 0.2258, 0.3501], ["O", 0.2163, 0.1067, 0.7406], ["O", 0.1459, 0.9585, 0.2546], ["O", 0.0592, 0.8307, 0.6476], ["Hf", 0.1138, 0.3836, 0.4987], ["O", 0.8126, 0.4823, 0.4311], ["O", 0.9872, 0.1791, 0.5153], ["O", 0.4207, 0.5368, 0.8771], ["O", 0.9906, 0.5336, 0.6593], ["O", 0.5923, 0.9695, 0.668], ["O", 0.6161, 0.735, 0.5285], ["O", 0.2145, 0.175, 0.3253], ["O", 0.7673, 0.3075, 0.5398], ["O", 0.2658, 0.3631, 0.5457], ["O", 0.3417, 0.4901, 0.356], ["Hf", 0.4468, 0.8008, 0.7165], ["O", 0.2931, 0.5673, 0.4715], ["O", 0.1083, 0.1617, 0.6451], ["O", 0.1526, 0.2811, 0.4359], ["O", 0.4342, 0.1046, 0.7046], ["O", 0.9924, 0.0181, 0.3886], ["O", 0.8273, 0.3162, 0.8535], ["O", 0.8114, 0.1449, 0.7485], ["O", 0.9257, 0.6154, 0.8188], ["O", 0.1758, 0.7124, 0.5801], ["Hf", 0.8908, 0.6415, 0.6358], ["O", 0.576, 0.7298, 0.6939], ["O", 0.1111, 0.5011, 0.799], ["Hf", 0.2223, 0.9537, 0.6988], ["Hf", 0.9448, 0.3051, 0.7958], ["Hf", 0.5531, 0.5746, 0.8044], ["O", 0.6599, 0.2008, 0.6472], ["Hf", 0.243, 0.9424, 0.4443], ["Be", 0.7355, 0.0213, 0.6399], ["Hf", 0.1097, 0.8925, 0.5665], ["O", 0.9722, 0.3848, 0.4544], ["O", 0.8189, 0.9231, 0.4709], ["Hf", 0.0635, 0.0845, 0.4664], ["Hf", 0.9839, 0.1311, 0.7124], ["O", 0.7217, 0.6612, 0.64], ["Hf", 0.7724, 0.7907, 0.7049], ["O", 0.3514, 0.6347, 0.5705], ["O", 0.2709, 0.0362, 0.6206], ["O", 0.8793, 0.6774, 0.72], ["O", 0.4207, 0.6479, 0.7777], ["O", 0.0695, 0.3378, 0.7178], ["Hf", 0.9828, 0.6613, 0.4157], ["Hf", 0.6276, 0.1213, 0.7299], ["O", 0.1248, 0.8087, 0.7596], ["Hf", 0.6418, 0.4992, 0.423], ["Hf", 0.7573, 0.4228, 0.818], ["Hf", 0.0392, 0.5983, 0.7468], ["Hf", 0.1973, 0.1678, 0.8222], ["O", 0.0711, 0.9571, 0.8497], ["Be", 0.8388, 0.6629, 0.3239], ["O", 0.9477, 0.6321, 0.3396], ["O", 0.7373, 0.7381, 0.7909], ["Hf", 0.5098, 0.5284, 0.6617], ["O", 0.9298, 0.6931, 0.5545], ["O", 0.4284, 0.813, 0.3556], ["O", 0.2805, 0.9284, 0.5236], ["O", 0.503, 0.0914, 0.3164], ["O", 0.6024, 0.6877, 0.4014], ["Hf", 0.7726, 0.2886, 0.4525], ["Hf", 0.4165, 0.6651, 0.3983], ["O", 0.3762, 0.1908, 0.8239], ["O", 0.4972, 0.4526, 0.584], ["O", 0.6281, 0.4796, 0.8451], ["O", 0.3904, 0.3184, 0.6704], ["O", 0.4911, 0.3022, 0.3776], ["O", 0.4667, 0.2087, 0.5744], ["H", 0.621, 0.5677, 0.3206], ["H", 0.258, 0.1969, 0.29], ["H", 0.4148, 0.0396, 0.3007], ["H", 0.1627, 0.9602, 0.216], ["H", 0.3474, 0.4392, 0.8833], ["H", 0.3731, 0.586, 0.8729], ["H", 0.1489, 0.2831, 0.9091], ["H", 0.1075, 0.9374, 0.8818]]}, "structure_after_r2scan": {"lattice_angstrom": [[11.46, 0.0, 0.0], [-5.73, 9.924, 0.0], [0.0, 0.0, 24.389]], "sites_fractional": [["Mo", 0.2259, 0.7487, 0.0627], ["Se", 0.8922, 0.4153, 0.9949], ["Se", 0.8915, 0.4154, 0.1315], ["Mo", 0.3932, 0.0818, 0.0625], ["Se", 0.0586, 0.7483, 0.9946], ["Se", 0.059, 0.7479, 0.1308], ["Mo", 0.2254, 0.2488, 0.0635], ["Se", 0.8915, 0.9149, 0.995], ["Se", 0.8922, 0.9144, 0.1316], ["Mo", 0.3924, 0.5816, 0.0636], ["Se", 0.0565, 0.2483, 0.9967], ["Se", 0.0581, 0.2485, 0.1317], ["Mo", 0.5587, 0.915, 0.0631], ["Se", 0.2258, 0.5811, 0.995], ["Se", 0.2258, 0.5828, 0.1315], ["Mo", 0.5593, 0.4147, 0.0636], ["Se", 0.2256, 0.0823, 0.9948], ["Se", 0.2269, 0.0824, 0.1302], ["Mo", 0.7255, 0.7482, 0.0633], ["Se", 0.3929, 0.4146, 0.9962], ["Se", 0.3924, 0.415, 0.1318], ["Mo", 0.8907, 0.0805, 0.0637], ["Se", 0.5586, 0.7479, 0.9951], ["Se", 0.5591, 0.7487, 0.1315], ["Mo", 0.7258, 0.2485, 0.0631], ["Se", 0.3928, 0.915, 0.9945], ["Se", 0.3919, 0.9151, 0.1311], ["Mo", 0.8919, 0.5816, 0.063], ["Se", 0.56, 0.2492, 0.9946], ["Se", 0.5589, 0.2475, 0.1313], ["Mo", 0.0585, 0.9148, 0.0629], ["Se", 0.7249, 0.5813, 0.9949], ["Se", 0.7259, 0.5818, 0.1315], ["Mo", 0.0584, 0.4162, 0.0637], ["Se", 0.7253, 0.0815, 0.9949], ["Se", 0.7246, 0.0814, 0.1316], ["O", 0.5726, 0.285, 0.4698], ["O", 0.8207, 0.6894, 0.4307], ["O", 0.1217, 0.8528, 0.3734], ["Hf", 0.0562, 0.9394, 0.3248], ["O", 0.132, 0.0715, 0.5471], ["O", 0.1626, 0.712, 0.4518], ["Hf", 0.4296, 0.5217, 0.5225], ["Be", 0.4409, 0.1813, 0.4353], ["Hf", 0.9483, 0.0657, 0.5873], ["O", 0.2131, 0.6227, 0.7098], ["O", 0.6569, 0.5299, 0.5065], ["Hf", 0.2401, 0.4618, 0.7474], ["O", 0.4754, 0.9054, 0.5588], ["O", 0.2608, 0.1213, 0.4416], ["O", 0.6755, 0.0624, 0.4591], ["Hf", 0.2892, 0.2161, 0.5978], ["O", 0.0245, 0.1668, 0.7987], ["Hf", 0.8429, 0.319, 0.6153], ["Hf", 0.7757, 0.8423, 0.3884], ["Hf", 0.1798, 0.5573, 0.624], ["O", 0.67, 0.2046, 0.378], ["O", 0.9049, 0.8787, 0.5716], ["O", 0.4635, 0.8072, 0.4589], ["O", 0.7407, 0.9955, 0.5762], ["Hf", 0.4252, 0.2449, 0.7465], ["O", 0.8199, 0.9494, 0.6662], ["O", 0.224, 0.2729, 0.8889], ["O", 0.943, 0.92, 0.7435], ["O", 0.8644, 0.3956, 0.7521], ["O", 0.5579, 0.4699, 0.7342], ["Hf", 0.3002, 0.3034, 0.3892], ["O", 0.5022, 0.9266, 0.768], ["O", 0.3293, 0.8537, 0.6675], ["O", 0.3171, 0.3514, 0.7797], ["O", 0.8785, 0.171, 0.6416], ["O", 0.6081, 0.2574, 0.7675], ["O", 0.6995, 0.9458, 0.3616], ["Hf", 0.5533, 0.9807, 0.3848], ["Hf", 0.3026, 0.7432, 0.5184], ["O", 0.0418, 0.8762, 0.4789], ["O", 0.741, 0.43, 0.6158], ["O", 0.8566, 0.7928, 0.3204], ["Hf", 0.6311, 0.9093, 0.5115], ["O", 0.4246, 0.037, 0.4246], ["O", 0.0429, 0.4011, 0.5764], ["Hf", 0.6167, 0.3573, 0.5502], ["Hf", 0.4587, 0.0243, 0.6188], ["Hf", 0.7956, 0.7363, 0.5139], ["O", 0.6772, 0.5294, 0.3356], ["O", 0.4333, 0.4257, 0.451], ["Hf", 0.9432, 0.7792, 0.7934], ["O", 0.3184, 0.5008, 0.6673], ["Be", 0.5489, 0.2034, 0.3505], ["O", 0.2073, 0.0897, 0.7401], ["O", 0.119, 0.9372, 0.2515], ["O", 0.0481, 0.8121, 0.6469], ["Hf", 0.102, 0.3644, 0.4978], ["O", 0.7997, 0.4625, 0.4315], ["O", 0.9759, 0.1603, 0.5145], ["O", 0.4141, 0.5251, 0.8762], ["O", 0.9807, 0.5146, 0.6586], ["O", 0.5823, 0.9507, 0.6678], ["O", 0.6035, 0.7155, 0.5286], ["O", 0.2029, 0.1552, 0.3253], ["O", 0.7571, 0.2895, 0.5393], ["O", 0.2537, 0.3434, 0.5452], ["O", 0.3316, 0.4705, 0.3557], ["Hf", 0.4364, 0.7823, 0.7157], ["O", 0.2822, 0.5476, 0.4707], ["O", 0.0986, 0.143, 0.6446], ["O", 0.1409, 0.2621, 0.4352], ["O", 0.425, 0.0858, 0.7035], ["O", 0.9801, 0.9984, 0.3884], ["O", 0.8191, 0.3004, 0.8534], ["O", 0.8021, 0.1269, 0.7485], ["O", 0.9162, 0.5972, 0.8175], ["O", 0.1642, 0.6931, 0.5792], ["Hf", 0.8806, 0.6222, 0.6355], ["O", 0.5665, 0.7101, 0.6937], ["O", 0.1029, 0.4833, 0.7986], ["Hf", 0.2113, 0.9356, 0.6981], ["Hf", 0.9364, 0.287, 0.796], ["Hf", 0.5456, 0.5582, 0.8035], ["O", 0.6513, 0.1819, 0.6468], ["Hf", 0.2307, 0.9235, 0.443], ["Be", 0.7271, 0.0058, 0.6399], ["Hf", 0.0995, 0.8733, 0.5657], ["O", 0.9611, 0.3676, 0.4537], ["O", 0.8053, 0.9022, 0.4709], ["Hf", 0.053, 0.0662, 0.4659], ["Hf", 0.9751, 0.1123, 0.7124], ["O", 0.7116, 0.642, 0.6388], ["Hf", 0.7632, 0.773, 0.7036], ["O", 0.3396, 0.6155, 0.5695], ["O", 0.2596, 0.0175, 0.62], ["O", 0.8701, 0.6594, 0.719], ["O", 0.4106, 0.6301, 0.7768], ["O", 0.0597, 0.3189, 0.7181], ["Hf", 0.9705, 0.6405, 0.4159], ["Hf", 0.6179, 0.1018, 0.7297], ["O", 0.115, 0.7902, 0.7584], ["Hf", 0.6299, 0.48, 0.423], ["Hf", 0.748, 0.4044, 0.8171], ["Hf", 0.0305, 0.5802, 0.7464], ["Hf", 0.1914, 0.1518, 0.8225], ["O", 0.0661, 0.94, 0.849], ["Be", 0.8268, 0.6428, 0.324], ["O", 0.9358, 0.6124, 0.3402], ["O", 0.7291, 0.7209, 0.7894], ["Hf", 0.5003, 0.5095, 0.661], ["O", 0.9194, 0.6746, 0.554], ["O", 0.4165, 0.7931, 0.3555], ["O", 0.2689, 0.9098, 0.5224], ["O", 0.4911, 0.0693, 0.3166], ["O", 0.5901, 0.6671, 0.4025], ["Hf", 0.7607, 0.2689, 0.4525], ["Hf", 0.4045, 0.6451, 0.3979], ["O", 0.3693, 0.1729, 0.8226], ["O", 0.4851, 0.4324, 0.5834], ["O", 0.6189, 0.4626, 0.8443], ["O", 0.3817, 0.2997, 0.6696], ["O", 0.4792, 0.2813, 0.3776], ["O", 0.4565, 0.1896, 0.5746], ["H", 0.6083, 0.5437, 0.3196], ["H", 0.2434, 0.1793, 0.2894], ["H", 0.4029, 0.0153, 0.301], ["H", 0.1441, 0.9545, 0.2136], ["H", 0.3454, 0.4262, 0.8834], ["H", 0.3613, 0.5676, 0.8679], ["H", 0.1525, 0.2713, 0.9104], ["H", 0.108, 0.9182, 0.8786]]}, "definitions": "The barrier for holes is the channel's valence edge less the insulator's, and that for electrons is the insulator's conduction edge less the channel's. By our own rule, the glass's valence edge passes over one filled level for every 20 anions, which in oxides usually puts it 0.2 to 0.7 eV under the highest, and with nitrogen can put it further. Its conduction edge passes over up to as many empty levels that are spread over fewer than ten atoms.", "run_times": ["r²SCAN and HSE06 on the channel in our DFT code, 2 runs (3 to 12 atoms): 10 to 58 s each on 16 vCPUs (AMD EPYC).", "melt, quench and vibrations of the glass with PET-MAD, 6 runs (104 atoms): 2,281 to 2,843 s each on 4 vCPUs (AMD EPYC).", "r²SCAN relaxation of the glass in our DFT code, 6 runs (104 atoms): 133 to 531 s each on 16 vCPUs (AMD EPYC).", "levels of the glass in our DFT code, once with HSE06 and twice with dielectric-dependent PBE0, 6 runs (104 atoms): 481 to 760 s each on 16 vCPUs (AMD EPYC).", "melt and quench of the film with PET-MAD, 16 runs (131 atoms): 1,726 to 3,492 s each on 4 vCPUs (AMD EPYC).", "relaxation of the sheet on the film with PET-MAD and D3, 16 runs (167 atoms): 483 to 1,497 s each on 4 vCPUs (AMD EPYC).", "r²SCAN+rVV10 relaxation of the stack in our DFT code, 16 runs (167 atoms): 100 to 223 s each on 16 vCPUs (AMD EPYC, Intel Xeon)."]}